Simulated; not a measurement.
{"formula": "MgMnI4", "space_group": "R-3m", "property": "effective masses", "method": {"name": "r²SCAN+U+rVV10 without spin–orbit coupling or phonons, as the bare bands' conductivity masses, averaged over each edge's carriers at 300 K", "program": "The DFT code and BoltzTraP2 26.3.1", "known_error": "We have no test on magnets, whose masses depend strongly on the functional and the U."}, "notes": ["A carrier's mass is the harmonic mean over directions.", "The distance to the next band is the least at one k-point, among the states within 0.1 eV of the edge.", "A density-of-states mass is that of one band with both spins which would hold as many carriers.", "Spin–orbit coupling on its heavy atoms can change the masses markedly.", "Spin–orbit coupling splits a degenerate valence top, and can make the holes' density-of-states mass lighter.", "The moments are held in their order, which a real crystal may have lost at 300 K. Another order, even of nearly the same energy, can halve or double a heavy mass.", "Values are capped at 50 mₑ. A heavier mass is only rough, and the interpolation's noise can make it far too light.", "These masses can depend strongly on the U, and with the same U two codes differed by a quarter in one of our tests. Real carriers in such a crystal may hop as small polarons, which are left out.", "Coordinates of k are in the reciprocal axes of the conventional cell.", "The remaining notes are on the crystal's structure and ground state.", "In our tests on five chlorides and bromides, the gap in r²SCAN with a U was up to 1.5 eV too narrow.", "With spin–orbit coupling a gap in r²SCAN+U+rVV10 is usually too narrow, so it needn't be nearer the real one than the gap without.", "r²SCAN+U+rVV10 can choose the wrong magnetic order, or give one to a crystal that really has none."], "caution": "The crystal's structure or ground state is in some doubt; see the notes after the results.", "structure": {"cell": {"a": 4.149, "c": 41.223}, "sites": [["Mg", "3a", 0, 0, 0], ["Mn", "3b", 0, 0, 0.5], ["I", "6c", 0, 0, 0.2071], ["I", "6c", 0, 0, 0.3739]], "relaxed_in": "r²SCAN+U+rVV10 (U = 1.7 eV on Mn)", "starting_structure": "a calculated one, made by putting other elements into a structure from the Materials Project or the Crystallography Open Database and relaxing it with the learned potential PET-OMat"}, "values": {"electron_mass_mₑ": 1.2, "electron_masses_by_direction_mₑ": {"in the ab plane": 0.8, "along c": "over 50"}, "electron_density_of_states_mass_mₑ": 2.8, "effective_density_of_conduction_states_at_300_K_per_cm3": 1.2e+20, "conduction_bottom_at": "zone-boundary point k = (0, 0.5, 1)", "distance_to_the_next_conduction_band_of_its_spin_eV": 0.7, "distance_to_the_conduction_bottom_of_the_other_spin_eV": 0.4, "hole_mass_mₑ": 1.9, "hole_masses_by_direction_mₑ": {"in the ab plane": 1.3, "along c": "over 50"}, "hole_density_of_states_mass_mₑ": 3.0, "effective_density_of_valence_states_at_300_K_per_cm3": 1.3e+20, "valence_top_at": "zone-boundary point k = (0, 0, 1.5)", "distance_to_the_next_valence_band_of_its_spin_eV": 0.0, "distance_to_the_valence_top_of_the_other_spin_eV": 0.43}, "ground_state": {"method": "r²SCAN+U+rVV10", "program": "dft", "energy_above_hull_meV_per_atom": 0, "magnetic_order": "ferromagnetic", "kind_of_order_is_decided_in_this_method": false}, "notes_on_the_results": {"notes": ["Electrons, whose edge lies at the zone-boundary point k = (0, 0.5, 1): 0.80 mₑ in the ab plane and 370 along c, with a harmonic mean of 1.19. Their density-of-states mass, that of one band with both spins which would hold as many carriers as all their valleys do, is 2.81 mₑ. At the edge's own wavevector, the next band of its spin lies 0.82 eV higher. Among the states within 0.1 eV of the edge, that vertical distance falls to about 0.70 eV. The other spin's edge lies about 0.40 eV higher.", "Holes, whose edge lies at the zone-boundary point k = (0, 0, 1.5): 1.29 mₑ in the ab plane and 370 along c, with a harmonic mean of 1.93. Their density-of-states mass, that of one band with both spins which would hold as many carriers as all their valleys do, is 3.01 mₑ. Two bands of one spin meet at the edge, to within 5 meV. The other spin's edge lies about 0.43 eV lower.", "The remaining notes are on the crystal's structure and ground state.", "The magnetic order is undecided, since the lowest states are too close to rank with confidence."]}, "run_times": {"this_property": ["r²SCAN+U+rVV10 single point with band energies, 6 runs (6 atoms, 200 k-points, spin-polarised): from 9 s (bands at 30 k-points) to 23 s (bands at 256 k-points) on 16 vCPUs, summing to 80 s.", "r²SCAN+U+rVV10 single point with band energies (6 atoms, 200 k-points, bands at 1 k-point, spin-polarised): 16 s on 4 vCPUs (Intel Xeon).", "BoltzTraP2, band interpolation and Boltzmann transport (6 atoms, 9 bands, 685 irreducible k-points): 18 s on 4 vCPUs (AMD EPYC).", "Together these used 24 vCPU-minutes."]}}